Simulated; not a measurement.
{"formula": "Ba2Mg12Si7", "space_group": "P-3", "property": "Bader charges", "method": {"name": "r²SCAN, with Bader's analysis of the density", "program": "our DFT code", "known_error": "In our tests on over 100 crystals, our DFT code's and VASP's mean charges of an element differed by 0.01 e in the median, and by about 0.3 e at most, in perchlorates, where our DFT code's match a calculation with all the electrons."}, "notes": ["Sites are numbered by element in the order of the structure's list, and are given only where an element's atoms differ by 0.05 e or more.", "A Bader charge is not an oxidation state: in a salt it's usually smaller, and in an alloy it also counts how the atoms share the space.", "Our own script averages the atoms' charges, and gives any maximum of the density on a bond between two like atoms of a non-metal or metalloid to those atoms."], "caution": "The crystal's structure or ground state is in some doubt; see the notes after the results.", "structure": {"cell": {"a": 11.033, "c": 4.412}, "sites": [["Ba", "2d", "1/3", "2/3", 0.2426], ["Mg", "6g", 0.0509, 0.4291, 0.7481], ["Mg", "6g", 0.1111, 0.2542, 0.2402], ["Si", "1a", 0, 0, 0], ["Si", "6g", 0.1123, 0.7038, 0.7446]], "relaxed_in": "r²SCAN", "starting_structure": "a calculated one from the Alexandria database"}, "values": {"mean_charges_e": {"Ba": 1.21, "Mg": 1.52, "Si": -2.95}, "charges_of_unlike_sites_e": {"Si1": -2.74, "Si2": -2.99}, "mean_basin_volumes_Å3": {"Ba": 27.7, "Mg": 7.3, "Si": 45.9}}, "ground_state": {"method": "r²SCAN", "program": "our DFT code", "energy_above_hull_meV_per_atom": 15, "magnetic_order": "none"}, "notes_on_the_results": {"notes": ["The remaining notes are on the crystal's structure and ground state.", "Another structure of this formula, one built by analogy with a form of Ba₂Mg₁₂Pt₇, in space group P-6, lies 10 meV per atom below the crystal.", "In r²SCAN, a gap as narrow as this crystal's is often half the real one, or less."]}, "run_times": {"this_property": ["Our DFT code, r²SCAN single point with Bader charges (21 atoms, 84 k-points): 15 s on 16 vCPUs (AMD EPYC)."]}}